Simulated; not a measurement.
{"formula": "SrPd2", "space_group": "Fd-3m", "property": "plasma frequency and Fermi velocity", "method": {"name": "r²SCAN", "program": "The DFT code and BoltzTraP2 26.3.1", "known_error": "In our tests on 28 metals, its plasma frequencies missed the measured ones by 13% in the median and were mostly too high, most of all in the magnets Fe and FeSn, at 1.7 and 2.6 times the measured."}, "notes": ["BoltzTraP2 interpolated the bands from 72 irreducible k-points. The sums over the Fermi surface are at 300 K, without spin–orbit coupling. The plasma frequency is Drude's, unscreened. All electrons are taken to have one mean free path λ, which isn't calculated. Correlations that make electrons heavier are left out."], "structure": {"origin_choice": 2, "cell": {"a": 7.857}, "sites": [["Sr", "8a", 0.125, 0.125, 0.125], ["Pd", "16d", 0.5, 0.5, 0.5]], "relaxed_in": "r²SCAN", "starting_structure": "a measured one from the Crystallography Open Database"}, "values": {"plasma_frequency_eV": 2.76, "rms_fermi_velocity_1e5_m_per_s": 4.39, "resistivity_times_mean_free_path_1e-16_ohm_m2": 31.8}, "ground_state": {"method": "r²SCAN", "program": "dft", "energy_above_hull_meV_per_atom": 0, "magnetic_order": "none"}, "run_times": {"this_property": ["r²SCAN single point with band energies, 2 runs (6 atoms, 7×7×7 k-mesh): 10 s (bands at 35 k-points) and 13 s (bands at 72 k-points) on 4 vCPUs (AMD EPYC).", "r²SCAN single point with band energies (6 atoms, 7×7×7 k-mesh, bands at 320 k-points): 11 s on 16 vCPUs (AMD EPYC).", "BoltzTraP2, band interpolation and Boltzmann transport, 2 runs (6 atoms): 4 s (5 bands, 35 irreducible k-points) and 4 s (6 bands, 72 irreducible k-points) on 4 vCPUs (AMD EPYC).", "Together these used 5.0 vCPU-minutes."]}}